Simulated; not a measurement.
{"formula": "La2CuFeO6", "space_group": "R-3", "property": "band gap", "method": {"name": "HSE06, without phonons or spin–orbit coupling", "program": "dft", "known_error": "In our tests on 44 magnetic insulators of 3d metals, HSE06 missed the measured gap, mostly an edge of absorption, by 0.7 eV on average, and was usually too wide."}, "notes": ["The least direct gap is taken within one spin.", "Coordinates of k are in the reciprocal axes of the conventional cell.", "The remaining notes are on the crystal's structure and ground state.", "r²SCAN+U can choose the wrong magnetic order, or give one to a crystal that really has none."], "structure": {"cell": {"a": 5.543, "c": 13.299}, "sites": [["La", "6c", 0, 0, 0.2495], ["Cu", "3a", 0, 0, 0], ["Fe", "3b", 0, 0, 0.5], ["O", "18f", 0.0015, 0.4397, 0.2499]], "relaxed_in": "r²SCAN+U (U = 2.5 eV on Fe)", "starting_structure": "a calculated one, made by putting other elements into a structure from the Materials Project or the Crystallography Open Database and relaxing it with the learned potential PET-OMat"}, "values": {"band_gap_eV": 1.4, "gap_type": "indirect", "valence_top_at": "zone-boundary point k = (0.5, 0, 0.5)", "conduction_bottom_at": "zone-boundary point k = (0, 0.5, 1)", "least_direct_gap_eV": 1.85, "least_direct_gap_at": "zone-boundary point k = (0.5, 0, 0.5)", "sizes_of_the_largest_moments_within_atomic_spheres_μB": {"Fe": 3.86, "Cu": 1.0}}, "ground_state": {"method": "r²SCAN+U", "program": "dft", "energy_above_hull_meV_per_atom": 0, "band_gap_eV": 0.64, "magnetic_order": "ferrimagnetic"}, "notes_on_the_results": {"notes": ["Both edges belong to the majority spin."]}, "run_times": {"this_property": ["HSE06 single point with band energies (10 atoms, 4×4×4 k-mesh, bands at 1 k-point, spin-polarised): 33 s on 16 vCPUs (AMD EPYC)."]}}